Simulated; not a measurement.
{"formula": "GaAlTeS", "space_group": "P3m1", "property": "Raman spectrum", "method": {"name": "harmonic modes at Γ, from force constants by displacements in r²SCAN+rVV10, and Born charges and Raman tensors by perturbation theory in r²SCAN, with Placzek's formula for a powder's areas at 532 nm and 300 K, off resonance", "program": "The DFT code, with our own scripts for the modes, their symmetries and their areas", "known_error": "In our tests on 40 insulators, half of 110 measured Raman lines were met within 1.4%, and nine in ten within 7%; the line of largest area was the one that is measured strongest in 8 of 10 crystals (whose spectra we took from memory), and no efficiency was set against a measured one."}, "notes": ["Strongest means of largest area. Widths aren't calculated, and a narrow line may stand taller.", "Only a few kinds of bond are examined in naming a mode's motion, so it may also stretch others.", "Stability away from Γ wasn't calculated.", "The values leave out spin–orbit coupling.", "The remaining notes are on the crystal's structure and ground state.", "The gap in r²SCAN+rVV10 is typically 20 to 30% too narrow, by our tests.", "With spin–orbit coupling a gap in r²SCAN+rVV10 is usually too narrow, so it needn't be nearer the real one than the gap without."], "caution": "Some of these results are doubtful; see the notes after them.", "values": {"lines_allowed_by_symmetry": 6, "strongest_line_cm-1": 152, "strongest_line_percent_of_area": 70, "strongest_line_efficiency_1e-9_per_cm_per_sr": 3400, "total_efficiency_1e-9_per_cm_per_sr": 4900, "lines": [{"frequency_cm-1": 73, "symmetry": "E", "area_percent_of_strongest": 20, "kinetic_energy_and_motion": "S 42%, Al 35%, Te 16%"}, {"frequency_cm-1": 152, "symmetry": "A1", "area_percent_of_strongest": 100, "kinetic_energy_and_motion": "S 51%, Te 34%"}, {"frequency_cm-1": 193, "symmetry": "E", "area_percent_of_strongest": 6, "kinetic_energy_and_motion": "Ga 65%, Te 35%"}, {"frequency_cm-1": 248, "symmetry": "A1", "area_percent_of_strongest": 11, "kinetic_energy_and_motion": "Ga 59%, S 23%, Te 16%"}, {"frequency_cm-1": 321, "symmetry": "E", "area_percent_of_strongest": 5, "kinetic_energy_and_motion": "Al 55%, S 45%; stretches Al–S"}, {"frequency_cm-1": 403, "symmetry": "A1", "area_percent_of_strongest": 2, "kinetic_energy_and_motion": "Al 72%"}], "optical_modes_by_where_symmetry_allows_them": {"Raman and infrared": "3A1 + 3E"}, "mean_electronic_permittivity": 6.82}, "structure": {"cell": {"a": 3.842, "c": 8.163}, "sites": [["Ga", "1a", 0, 0, 0], ["Al", "1a", 0, 0, 0.3016], ["Te", "1b", "1/3", "2/3", 0.8325], ["S", "1c", "2/3", "1/3", 0.4104]], "relaxed_in": "r²SCAN+rVV10", "starting_structure": "a calculated one from the Alexandria database"}, "ground_state": {"method": "r²SCAN+rVV10", "program": "dft", "energy_above_hull_meV_per_atom": 107, "magnetic_order": "none"}, "notes_on_the_results": {"notes": ["In the vibration at 152 cm⁻¹, with the largest move of an atom taken as 0.1 Å, the first-order changes of length include +0.02 Å for Al–S (2.39 Å long), +0.05 Å for Ga–Al (2.46 Å long) and +0.03 Å for Ga–Te (2.61 Å long).", "With a least direct gap of only 1.32 eV in r²SCAN+rVV10, the Raman strengths are rough, and in our test a gap of 1.2 eV gave ZnO the wrong strongest line. They grow fast as a gap narrows, so any error in the gap shows in them, and a laser of 2.33 eV that is near the real gap, or above it, gives other strengths, by resonance.", "Polar modes are given at their transverse frequencies, with only the Raman area that is scattered within about 15 cm⁻¹ of those. Their longitudinal and oblique waves scatter at other frequencies, up to 413 cm⁻¹, and are left out of the lines, the total and the shares."]}, "run_times": {"this_property": ["r²SCAN+rVV10 finite-difference Γ-point phonons with their ground state (4 atoms, 243 k-points): 30 s on 16 vCPUs (Intel Xeon).", "r²SCAN DFPT permittivity and Born charges with their ground state (4 atoms, 243 k-points, further k-points of its own for the field's response): 36 s on 4 vCPUs (AMD EPYC).", "r²SCAN DFPT Raman tensors and χ⁽²⁾ with their ground state (4 atoms, 108 k-points, 605-point k-mesh for the density and further k-points of its own for the field's response): 2.0 min on 16 vCPUs (Intel Xeon).", "Together these used 43 vCPU-minutes."]}}